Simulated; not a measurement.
{"formula": "MgBe2S3", "space_group": "Cc", "property": "band gap under pressure", "method": {"name": "r²SCAN, from cells of slightly less and more volume with the shape and atoms relaxed, at 0 K", "program": "dft", "known_error": "In our tests of r²SCAN on nine mostly stiff crystals without moments, the gap's dE/d ln V was on average 1.0 eV from the measured one and its dE/dP 7 meV per GPa, though a soft crystal's error per GPa can be many times that."}, "notes": ["The remaining notes are on the crystal's structure and ground state.", "The gap in r²SCAN is typically 20 to 30% too narrow, by our tests."], "structure": {"cell": {"a": 6.264, "b": 10.977, "c": 6.203, "beta": 108.31}, "sites": [["Mg", "4a", 0, 0.0883, 0], ["Be", "4a", 0.0028, 0.4168, 0.994], ["Be", "4a", 0.4956, 0.243, 0.9931], ["S", "4a", 0.3538, 0.3978, 0.0944], ["S", "4a", 0.3583, 0.2302, 0.627], ["S", "4a", 0.4072, 0.0803, 0.1303]], "relaxed_in": "r²SCAN", "starting_structure": "a calculated one from the Alexandria database"}, "values": {"gap_slope_with_pressure_meV_per_GPa": -27.3, "gap_slope_with_log_volume_eV": 2.22, "least_direct_gap_slope_with_log_volume_eV": 2.02, "hydrostatic_bulk_modulus_GPa": 81.5}, "ground_state": {"method": "r²SCAN", "program": "dft", "energy_above_hull_meV_per_atom": 66, "band_gap_eV": 3.61, "magnetic_order": "none"}, "notes_on_the_results": {"notes": ["With 2% less and more volume (steps of 0.02 in ln V), and the shape and atoms relaxed, the pressure changes by +1.69 and −1.57 GPa, which is a bulk modulus of 81.5 GPa. Each 1% of volume changes a by 0.34%, b by 0.30% and c by 0.38%, and the angles too.", "The r²SCAN gap changes by −46 meV when squeezed and by +43 meV when stretched, so dE/d ln V is 2.22 eV and dE/dP is −27.3 meV per GPa.", "The least direct gap changes by −41 meV when squeezed and by +40 meV when stretched, so its dE/d ln V is 2.02 eV and its dE/dP is −24.8 meV per GPa."]}, "run_times": {"this_property": ["r²SCAN relaxation in a fixed cell, 7 runs (12 atoms, 192 k-points): from 9 s (1 step) to 28 s (3 steps) on 16 vCPUs (AMD EPYC), summing to 2.2 min.", "r²SCAN single point with band energies, 3 runs (12 atoms, bands at 52 k-points): from 18 s (60 k-points) to 18 s (45 k-points) on 4 vCPUs (AMD EPYC), summing to 54 s.", "Together these used 38 vCPU-minutes."]}}